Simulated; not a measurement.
{"formula": "AgIn5Sn", "space_group": "C2/c", "property": "relaxed structure and formation energy", "method": {"name": "r²SCAN", "program": "dft", "known_error": "On alloys and other crystals with few anions or none in our tests, it missed measured formation enthalpies by 0.05 eV per atom and volumes by 1.5% on average. Its competing phases and elements may have used any of our builds. Put on one zero, their energies agreed within 0.13 meV per atom in nine of ten, but about one magnetic run in fifty ended in another state."}, "notes": ["DFT took every step of the relaxation. No distortion of lower symmetry was looked for, except any that an order of spins or orbitals brings, so the crystal may be unstable against one.", "The hull is built from a list of measured and predicted phases of these elements, in the same method. Most of those were relaxed by a learned potential and then loosely by DFT, which in a few left the potential's cell as it was.", "In our tests the cohesive energies of 22 transition metals missed by 0.4 eV per atom on average, and a compound carries its elements' errors in proportion.", "The states at the Fermi level are averaged over about 0.1 eV.", "A label such as In1 counts that element's sites, in the structure's order.", "The formation energy is relative to fcc Ag, tetragonal In and grey Sn.", "Our list of phases has no other structure of this formula, so none was compared.", "r²SCAN puts grey tin, the reference for Sn, about 0.1 eV per atom too far below white tin, the metal (against the real difference in Mehl et al., arXiv:2010.07168). So a metal's formation energy can be about 0.1 eV too high for each Sn atom, as our fit to measured intermetallics also finds, with a wide scatter. That changes its energy above the hull only where elemental Sn is a competing phase."], "caution": "Some of these results are doubtful; see the notes after them.", "structure": {"cell": {"a": 11.327, "b": 10.484, "c": 6.074, "beta": 97.31}, "sites": [["Ag", "4a", 0, 0, 0], ["In", "4e", 0, 0.2378, 0.25], ["In", "8f", 0.1439, 0.2042, 0.836], ["In", "8f", 0.2523, 0.0795, 0.444], ["Sn", "4e", 0, 0.5286, 0.25]], "relaxed_in": "r²SCAN", "before_relaxation": {"source": "a calculated one from the Alexandria database", "space_group": "C2/c", "cell": {"a": 11.445, "b": 11.336, "c": 5.756, "beta": 102.12}, "sites": [["Ag", "4a", 0, 0, 0], ["In", "4e", 0, 0.2581, 0.25], ["In", "8f", 0.1471, 0.1908, 0.8301], ["In", "8f", 0.246, 0.085, 0.4046], ["Sn", "4e", 0, 0.559, 0.25]]}}, "values": {"formation_energy_eV_per_atom": 0.048, "energy_above_hull_meV_per_atom": 84, "cohesive_energy_eV_per_atom": 2.54, "band_gap_eV": 0.0, "states_at_fermi_level_per_eV_per_atom": 0.4, "unenhanced_sommerfeld_coefficient_mJ_per_K2_per_mol_of_atoms": 0.95, "density_g_per_cm3": 7.43, "volume_Å3_per_atom": 25.55, "magnetic_order": "none", "formation_energy_with_spin_orbit_eV_per_atom": 0.048, "band_gap_with_spin_orbit_eV": 0.0, "states_at_fermi_level_with_spin_orbit_per_eV_per_atom": 0.4, "dimensions_of_bonding": 3, "is_polar": false, "nearest_neighbours_Å": {"Ag–In": 2.92, "In–Sn": 3.05}, "neighbours": {"Ag": "8 In at 2.92 to 3.25 Å and 2 Ag at 3.04 Å", "In1": "2 Ag at 2.92 Å, 1 Sn at 3.05 Å and 8 In at 3.19 to 3.74 Å", "In2": "2 Ag at 2.94 and 3.25 Å, 6 In at 3.07 to 3.29 Å and 1 Sn at 3.25 Å", "In3": "1 Ag at 3.04 Å, 8 In at 3.10 to 3.70 Å and 2 Sn at 3.22 and 3.36 Å", "Sn": "7 In at 3.05 to 3.36 Å and 2 Sn at 3.10 Å"}, "lowest_mixture_of_other_formulas": [{"formula": "AgIn2", "space_group": "Fm-3m", "share_of_atoms": 0.429, "formation_energy_eV_per_atom": -0.066, "structure_is_by_analogy": true}, {"formula": "In", "space_group": "Cmce", "share_of_atoms": 0.429, "formation_energy_eV_per_atom": -0.019, "lies_below_the_elements_reference": true, "structure_is_by_analogy": true}, {"formula": "Sn", "share_of_atoms": 0.143}], "energy_above_that_mixture_meV_per_atom": 84}, "notes_on_the_results": {"notes": ["The values with spin–orbit coupling rest on a further run, with no atom moved. All the others leave it out. The coupling's change in the states at the Fermi level is only rough, above all near a band's edge, since its tetrahedra aren't corrected for the bands' curvature.", "Started from a learned potential's guess instead, DFT relaxes the crystal into another form, which isn't clearly lower.", "The AgIn₂ in the mixture lies 19 meV per atom below a measured form, which is in space group I4/mcm (COD 1509415).", "No moments survive from a start with parallel spins."]}, "run_times": {"relaxation_and_ground_state": ["The learned potential PET-MAD, first guess at the structure, which DFT may not use (14 atoms): 18 s on 4 vCPUs (AMD EPYC).", "r²SCAN single point, 4 runs (14 atoms): from 16 s (30 k-points, spin-polarised) to 24 s (96 k-points, light settings) on 4 vCPUs (AMD EPYC), summing to 77 s.", "r²SCAN single point, 3 runs (14 atoms): from 10 s (90 k-points, spin-polarised, light settings) to 13 s (256 k-points) on 16 vCPUs (AMD EPYC), summing to 34 s.", "r²SCAN relaxation, 6 runs (14 atoms): from 17 s (48 k-points, 7 steps) to 54 s (288 k-points, 10 steps) on 16 vCPUs (AMD EPYC), summing to 3.3 min.", "r²SCAN single point with band energies (14 atoms, 147 k-points, bands at 216 k-points): 27 s on 16 vCPUs (AMD EPYC).", "r²SCAN single point with density of states (14 atoms, 54 k-points, 432-point k-mesh for the density of states): 14 s on 16 vCPUs (AMD EPYC).", "r²SCAN+SOC single point with density of states (14 atoms, 54 k-points, 432-point k-mesh for the density of states): 49 s on 16 vCPUs (AMD EPYC).", "Together these used 92 vCPU-minutes."]}}